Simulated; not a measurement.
{"formula": "Y2Co3Si", "space_group": "R-3m", "property": "plasma frequency and Fermi velocity", "method": {"name": "r²SCAN", "program": "The DFT code and BoltzTraP2 26.3.1", "known_error": "In our tests on 28 metals, its plasma frequencies missed the measured ones by 13% in the median and were mostly too high, most of all in the magnets Fe and FeSn, at 1.7 and 2.6 times the measured."}, "notes": ["BoltzTraP2 interpolated the bands from 580 irreducible k-points. The sums over the Fermi surface are at 300 K, without spin–orbit coupling. The plasma frequency is Drude's, unscreened. All electrons are taken to have one mean free path λ, which isn't calculated. Correlations that make electrons heavier are left out.", "These are the figures of the magnetic order that is given, and can change much with that order.", "The remaining notes are on the crystal's structure and ground state.", "r²SCAN puts the magnetic metals Cr, Fe and Co too low in energy beside many of their compounds, so one that has been made can seem unstable, most of all where that element is among its competing phases.", "r²SCAN can give a metal moments that are too large, or that the real one lacks, and can choose the wrong order."], "caution": "The crystal's structure or ground state is in some doubt; see the notes after the results.", "values": {"plasma_frequency_eV": 3.17, "rms_fermi_velocity_1e5_m_per_s": 3.78, "resistivity_times_mean_free_path_1e-16_ohm_m2": 21.0, "lowest_plasma_frequency_eV": 2.72, "highest_plasma_frequency_eV": 3.92, "resistivity_times_mean_free_path_along_best_axis_1e-16_ohm_m2": 16.4, "resistivity_times_mean_free_path_along_worst_axis_1e-16_ohm_m2": 24.5, "spin_polarisation_of_current_percent": 75}, "structure": {"cell": {"a": 5.164, "c": 12.172}, "sites": [["Y", "6c", 0, 0, 0.3785], ["Co", "9d", 0.5, 0, 0.5], ["Si", "3a", 0, 0, 0]], "relaxed_in": "r²SCAN", "starting_structure": "a calculated one from the Materials Project"}, "ground_state": {"method": "r²SCAN", "program": "dft", "energy_above_hull_meV_per_atom": 119, "magnetic_order": "ferromagnetic", "kind_of_order_is_decided_in_this_method": false}, "notes_on_the_results": {"notes": ["The plasma frequency is 2.72 eV in the ab plane and 3.92 along c, with a root mean square of 3.17.", "The resistivity times λ is 24.5 × 10⁻¹⁶ Ω m² in the ab plane and 16.4 along c, with a harmonic mean of 21.0.", "The mean plasma frequency is 2.97 eV for the majority spin and 1.12 eV for the minority spin, which add in squares. In these sums the two spins have 0.25 and 0.17 states per eV and atom, with root-mean-square velocities of 4.56 and 2.12 × 10⁵ m/s. With one relaxation time, the current's spin polarisation is 75%, in favour of the majority spin.", "The remaining notes are on the crystal's structure and ground state.", "Another structure of this formula, one built by analogy with a form of Sc₂Co₃Si, in space group P6_3/mmc, lies 31 meV per atom below the crystal.", "The magnetic order is undecided, since the lowest states are too close to rank with confidence."]}, "run_times": {"this_property": ["r²SCAN single point with band energies, 5 runs (6 atoms, 1,024 k-points, spin-polarised): from 6 s (bands at 85 k-points) to 21 s (bands at 320 k-points) on 16 vCPUs, summing to 80 s.", "BoltzTraP2, band interpolation and Boltzmann transport, 3 runs (6 atoms, 12 bands): from 8 s (85 irreducible k-points) to 10 s (580 irreducible k-points) on 4 vCPUs (AMD EPYC), summing to 27 s.", "Together these used 23 vCPU-minutes."]}}